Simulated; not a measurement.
{"formula": "Ti4MnIr5", "space_group": "P4/mmm", "property": "magnetic ground state among collinear orders", "method": {"name": "r²SCAN", "program": "dft", "known_error": "On metals of V to Ni other than oxides and halides in our tests, it told rightly whether a magnet has a net moment or is an antiferromagnet in 82 of 96, made strong magnets' net moments 14% too large on average, and gave moments to 13 of 22 that have no magnetic order. Its competing phases and elements may have used any of our builds. Put on one zero, their energies agreed within 0.13 meV per atom in nine of ten, but about one magnetic run in fifty ended in another state."}, "notes": ["The moments are spins alone, and a site's is that within a sphere whose radius is about 0.4 of its atom's shortest bond.", "A label such as Ti1 counts that element's sites, in the structure's order.", "The values with spin–orbit coupling rest on a further run, with no atom moved and the spins started along c. All the others leave it out.", "The polarisation is averaged over about 0.1 eV.", "Moments that are too large can reverse the polarisation's sign, as they do in iron.", "In our tests r²SCAN made most magnetic metals' net moments too large, a few by over half. A weak moment can be several times too large, and even a large one may not be real."], "caution": "Some of these results are doubtful; see the notes after them.", "structure": {"cell": {"a": 3.167, "c": 14.768}, "sites": [["Ti", "2g", 0, 0, 0.1965], ["Ti", "2g", 0, 0, 0.3999], ["Mn", "1a", 0, 0, 0], ["Ir", "1d", 0.5, 0.5, 0.5], ["Ir", "2h", 0.5, 0.5, 0.1024], ["Ir", "2h", 0.5, 0.5, 0.3008]], "relaxed_in": "r²SCAN", "starting_structure": "a calculated one from the Alexandria database"}, "values": {"magnetic_order": "ferromagnetic", "kind_of_order_is_decided_in_this_method": false, "net_moment_μB_per_formula_unit": 5.01, "magnetisation_T": 0.39, "site_moments_μB": {"Ti1": 0.05, "Ti2": -0.03, "Mn": 3.98, "Ir2": 0.48}, "spin_polarisation_at_fermi_level_percent": 0, "with_spin_orbit": {"sizes_of_spin_moments_μB": {"Mn": 3.97, "Ir": {"from": 0.14, "to": 0.45}}, "net_spin_moment_μB_per_formula_unit": 5.23}, "without_it_on_the_same_k_points": {"sizes_of_spin_moments_μB": {"Mn": 3.98, "Ir": {"from": 0.21, "to": 0.47}}, "net_spin_moment_μB_per_formula_unit": 5.29}, "list_of_orders": [{"order": "parallel spins", "energy_meV_per_magnetic_atom": 0}, {"order": "spins opposed in none of the Mn–Mn pairs at 3.16 Å and all at 14.78 Å", "energy_meV_per_magnetic_atom": 1.2}, {"order": "spins opposed in 1/4 of the Mn–Mn pairs at 3.16 Å and none at 14.78 Å", "energy_meV_per_magnetic_atom": 111}, {"order": "spins opposed in half of the Mn–Mn pairs at 3.16 Å and none at 14.78 Å", "energy_meV_per_magnetic_atom": 131}, {"order": "spins opposed in all of the Mn–Mn pairs at 3.16 Å and none at 14.78 Å", "energy_meV_per_magnetic_atom": 133}]}, "ground_state": {"method": "r²SCAN", "program": "dft", "energy_above_hull_meV_per_atom": 55}, "notes_on_the_results": {"notes": ["By their coarse meshes of k-points, the list's energies can be several meV off.", "The magnetic order is undecided, since the lowest states are too close to rank with confidence. One of them has opposed spins and no net moment, and the values are for another.", "This is the lowest state found from nine collinear starts. The list's distances and energies, per Mn, are from rougher runs with fewer k-points, on the structure relaxed from parallel spins. With the two compared states relaxed and with the full k-points, the best other state lies 0.9 meV per Mn higher. The list leaves out further states, from +132 up."]}}